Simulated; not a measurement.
{"film": "amorphous Ga–Zn oxide (Ga:Zn = 5:1)", "defect": "one added H", "method": "Plane-wave PAW DFT in VASP 6.6.1, with the potentials In_d, Ga_d_GW, Zn, O and H, at 450 eV, in a periodic amorphous cell of about 72 metal atoms, made self-consistent at the one k-point (¼, ¼, ¼). Each run begins with a rough one in PBEsol, which in a charged cell gives a BRMIX warning, as it starts from neutral atoms. Every run is a single point at a structure that r²SCAN relaxed in our DFT code, in a cell that a learned potential had quenched. A defect's structure is a minimum from a search about one site. It needn't be the lowest there, nor its charge the stable one. The cell has one defect for about 100 O, and a uniform background cancels any charge. Its O are matched to the perfect film's by the least movement, which also names any vacant site, and a distance from the defect is from the nearest of that site and its H. r²SCAN and LAK are meta-GGAs, and HSE06 is a screened hybrid. A shift is a core electron's binding energy, as XPS sees it, less its element's mean in the perfect cell. An initial-state shift has no hole, and is that of the depth of r²SCAN's 1s level, for the metals too. A shift with the hole comes from the cost in total energy of taking an electron from one atom's O 1s, In 3d, Ga 2p or Zn 2p shell and out of the cell, while the valence electrons relax, without spin, and the atoms and the other core electrons are held. That cost less the 1s level's depth is set against its mean over eight O, or two atoms of that metal, drawn at random from the perfect cell, and the difference is added to the initial-state shift. A defect's cell is aligned with the perfect one on the levels of the half of the atoms that lie furthest from the defect. The atoms described are any hydroxyl's O, the nearest metal to any H on metal and, where electrons are trapped, the nearby metal or pair of metals whose spheres gain most s electrons in r²SCAN. Beside an H, those must also match the metals that hold the electrons in our DFT code. If that leaves no O or no metal, the most changed one is added, which is that within 4 Å whose 1s level the defect moves most, up or down. In, Ga and Zn count as bonded to O within 2.65, 2.35 and 2.5 Å, and to H within 2.45, 2.2 and 2.25, and H to O within 1.3.", "film's_making": "The film is modelled by 8 cubic, periodic and stoichiometric cells of 174 atoms, with no surface and no hydrogen of their own. A learned potential cooled each from a melt, at 10 K/ps from 1,900 to 700 K, at no pressure. r²SCAN relaxed the cells to zero pressure, though a cube keeps a shear stress of about 1 GPa, and aged them: it put a vacancy (neutral, and +2) or a proton at each O, or a hydride beside each metal atom, relaxed, undid that and relaxed again, and kept any form that was over 0.04 eV lower with no O–O or metal–metal bond. A wider search can still find lower ones. A sputtered or ALD film isn't made so, and its structure may differ.", "known_errors": "An initial-state shift can have the wrong sign beside a defect: in our first 450 or so defects, r²SCAN's hole added 0.4 to 1.0 eV at a hydroxyl, and took 0.3 to 1.0 eV from a metal with trapped electrons, 0.2 ± 0.1 from a hydride's metal and 0.1 ± 0.2 from an O beside a vacancy. Beside a charged defect that was alone, with no free carriers, the shifts would be roughly 0.2 eV higher for each positive charge and lower for each negative one, which can be 100% of them, and that isn't added. The few drawn atoms leave the zero of the shifts with a hole unsure by about 0.04 eV, or 8% of a shift of 0.5 eV. In five defects' cells, a cutoff of 600 eV or four k-points moved r²SCAN's shifts by at most 0.01 eV, or 2% of their mean size. Between gases, such shifts were within about 5% of those of PySCF with all electrons, though each metal had only two or three gases. No larger cell was tried, and no second code has repeated a film.", "lab_check": "Against hydroxyls' measured O 1s shifts in eight crystalline hydroxides and oxyhydroxides, r²SCAN's were 14% (0.16 eV) off on average, mostly too small, which passes our bar of 25%. LAK's and HSE06's were 12% off. In amorphous InGaZnO₄, ZnGa₂O₄ and ZnAl₂O₄, seven separations of O 1s from a metal's line, less the same in that metal's own oxide, were 92% (0.23 eV) off in r²SCAN, which misses that bar, though the sources themselves scatter by 0.1 to 0.3 eV. The shifts of metal–metal bonds in GaSe and InSe had the right sign and were 33% too small, but are too few for a test. No shift at a vacancy or a hydride was checked.", "series": "XPS shifts: added H atoms in amorphous Ga–Zn oxide (Ga:Zn = 5:1)", "cell": {"name": "cell 5, site 133", "atoms_with_no_defect": "Ga60 Zn12 O102", "side_Å": 12.83, "film's_density_g/cm³": 5.2}, "charge": "−1", "hydrogen_is": "a hydroxyl", "atoms_within_4_Å_of_the_defect_or_described_below,_by_their_numbers_in_this_cell,_xyz_in_Å": "H 174: 0.00 0.00 0.00; O 160: 0.07 -0.96 0.13; Ga 56: -0.83 -1.20 1.95; Ga 11: -1.53 -1.73 -0.83; O 91: -0.02 0.45 2.43; O 152: -1.12 2.22 0.23; O 86: -0.82 -0.81 -2.31; O 111: -2.39 -1.13 0.83; Ga 13: 0.99 -0.98 -2.57; Ga 49: -0.61 2.16 2.01; O 90: 2.95 -0.06 0.92; Ga 51: 0.06 3.02 -0.92; O 119: 1.80 2.57 -0.51; O 151: 2.41 0.10 -2.10; Ga 17: 1.90 -0.12 2.57; Ga 35: 3.00 1.03 -0.59; O 129: -0.20 2.28 -2.65; O 133: -0.05 -2.91 1.96; O 168: -2.92 0.92 -1.77; O 97: -0.86 -3.44 -0.66; O 173: 2.01 -2.45 -2.10; Zn 65: -2.98 2.51 -0.61; Ga 37: -1.85 1.48 -3.15; Ga 4: 0.64 -3.92 0.36; Ga 43: 1.86 -2.50 2.68", "about_this_form": ["Its H is bonded as at charge +1, and metals nearby trap the two further electrons. Except in Ga-rich films with no In, such forms nearly always lie over their site's form at +1 in HSE06, even with the Fermi level at the conduction edge.", "The film doesn't go back once this defect is undone, so its changes include a lasting rearrangement."], "atoms": [{"line": "O 1s of atom 160", "is": "a hydroxyl's O", "neighbours_(and_how_many_O_each_metal_has)": "Ga at 2.02 Å (5 O), Ga at 2.04 Å (5 O); H at 0.967 Å", "from_the_defect_Å": 0.97, "in_the_perfect_film": "Ga at 1.88 Å (4 O), Ga at 1.89 Å (4 O), Ga at 1.91 Å (4 O)", "moved_from_there_Å": 2.39, "initial-state_shift_in_r²SCAN_eV": -0.19, "of_which_the_change_from_the_perfect_film_eV": -0.8, "shift_with_the_hole_eV": {"r²SCAN": 0.41, "LAK": 0.55, "HSE06": 0.4}}, {"line": "Ga 2p of atom 43", "is": "a metal with a share of the trapped electrons", "neighbours": "O at 1.88, 1.94 and 2.08 Å; nearest metal Ga at 2.38 Å", "from_the_defect_Å": 4.11, "in_the_perfect_film": "O at 1.82, 1.83, 1.86 and 1.92 Å; nearest metal Zn at 2.93 Å", "moved_from_there_Å": 0.68, "s_electrons_gained_in_r²SCAN": 0.12, "initial-state_shift_in_r²SCAN_eV": -0.08, "of_which_the_change_from_the_perfect_film_eV": -0.11, "shift_with_the_hole_eV": {"r²SCAN": -0.48, "LAK": -0.52, "HSE06": -0.53}}, {"line": "Ga 2p of atom 17", "is": "a metal with a share of the trapped electrons", "neighbours": "O at 1.78, 1.96 and 2.01 Å; nearest metal Ga at 2.38 Å", "from_the_defect_Å": 3.2, "in_the_perfect_film": "O at 1.75, 1.85, 1.89 and 1.91 Å; nearest metal Ga at 2.94 Å", "moved_from_there_Å": 0.22, "s_electrons_gained_in_r²SCAN": 0.09, "initial-state_shift_in_r²SCAN_eV": -0.44, "of_which_the_change_from_the_perfect_film_eV": -0.14, "shift_with_the_hole_eV": {"r²SCAN": -0.84, "LAK": -0.92, "HSE06": -0.89}}], "other_atoms_within_4_Å": {"columns": "the atom (and its neighbours), its distance from the defect in Å, its initial-state shift in r²SCAN, and the change in that from the perfect film, in eV", "rows": ["Ga 56 (5 O, was 4 O) 2.43 0.08 -0.30", "Ga 11 (5 O, was 4 O) 2.45 -0.08 -0.34", "O 91 (Ga3, was Ga2Zn) 2.47 0.06 0.06", "O 152 (Ga2Zn) 2.49 -0.06 0.10", "O 86 (Ga3) 2.58 -0.16 -0.15", "O 111 (Ga3) 2.77 0.26 -0.42", "Ga 13 (4 O) 2.93 0.03 0.05", "Ga 49 (4 O) 3.01 -0.04 -0.10", "O 90 (Ga3) 3.09 -0.37 -0.57", "Ga 51 (4 O) 3.16 0.04 0.05", "O 119 (Ga3) 3.18 0.05 -0.10", "O 151 (Ga3) 3.19 0.02 -0.11", "Ga 35 (5 O) 3.23 -0.15 -0.24", "O 129 (Ga3) 3.50 0.67 0.08", "O 133 (Ga3Zn, was Ga2Zn) 3.51 -0.17 0.29", "O 168 (Ga2Zn) 3.53 -0.15 0.07", "O 97 (Ga2Zn) 3.61 -0.26 -0.02", "O 173 (Ga3) 3.81 -0.15 -0.05", "Zn 65 (4 O) 3.94 0.03 -0.11", "Ga 37 (4 O, was 5 O) 3.94 0.14 0.02", "Ga 4 (5 O) 3.99 0.00 0.01"]}, "initial-state_shifts_in_r²SCAN_of_the_cell's_101_O_other_than_a_hydroxyl's": {"mean_change_from_the_perfect_film_of_the_12_within_4_Å_eV": -0.07, "greatest_eV": {"here": 0.82, "at_the_same_sites_in_the_perfect_film": 0.77}, "number_over_+0.8_eV": {"here": 1, "at_the_same_sites_in_the_perfect_film": 0}}, "rough_addition_to_the_shifts_beside_the_defect_if_it_were_alone,_with_no_background_or_free_carriers,_as_a_point_charge_in_the_film's_calculated_static_permittivity_eV": -0.24, "mean_seconds_for_one_hole_on_16_vCPUs,_with_the_last_two_starting_from_r²SCAN's_orbitals": {"the start in PBEsol": 251, "r²SCAN": 319, "LAK": 333, "HSE06": 2805}, "run_times": ["r²SCAN ground state, with core levels and field gradients, in VASP, 2 runs (174 to 175 atoms): 496 to 686 s each on 16 vCPUs (AMD EPYC, Intel Xeon).", "single points with a core hole in r²SCAN, then LAK, then HSE06, in VASP, 3 runs (175 atoms): 2,608 to 4,414 s each on 16 vCPUs (AMD EPYC, Intel Xeon).", "LAK ground state, with core levels and field gradients, in VASP (175 atoms): 724 s on 16 vCPUs (AMD EPYC).", "HSE06 ground state, with core levels and field gradients, in VASP (175 atoms): 3,734 s on 16 vCPUs (AMD EPYC)."]}